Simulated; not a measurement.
{"formula": "CsCu3TiSe4", "space_group": "P2_1/m", "property": "band gap", "method": {"name": "HSE06, without phonons or spin–orbit coupling, but for the values that name the coupling", "program": "dft", "known_error": "In our tests on nine compounds of Cu with an early transition metal, HSE06 was usually too wide, by 0.3 eV on average, and in two such oxides of Ag it was within 0.25."}, "notes": ["HSE06's band edges were sought on its k-mesh, at points where the ground state's bands lie at or near their edges, and where its own levels pointed to a narrower gap. So a place that symmetry doesn't fix is usually taken from those bands, and is only rough.", "Coordinates of k are in the reciprocal axes of the conventional cell."], "caution": "The crystal's structure or ground state is in some doubt; see the notes after the results.", "structure": {"cell": {"a": 5.773, "b": 7.68, "c": 10.146, "beta": 106.28}, "sites": [["Cs", "2e", 0.1988, 0.25, 0.3806], ["Cu", "2e", 0.6529, 0.25, 0.8032], ["Cu", "4f", 0.2814, 0.5103, 0.0026], ["Ti", "2e", 0.1467, 0.25, 0.7933], ["Se", "2e", 0.026, 0.25, 0.0067], ["Se", "2e", 0.8036, 0.25, 0.6042], ["Se", "4f", 0.3866, 0.5063, 0.7865]], "relaxed_in": "r²SCAN+rVV10", "starting_structure": "a calculated one from the Materials Project"}, "values": {"band_gap_eV": 2.12, "gap_type": "indirect", "valence_top_at": "near k = (0.41, 0, 0.24)", "conduction_bottom_at": "zone-boundary point k = (0, 0, 0.5)", "least_direct_gap_eV": 2.44, "least_direct_gap_at": "near k = (0.4, 0, −0.6)", "band_gap_with_spin_orbit_eV": 2.12}, "ground_state": {"method": "r²SCAN+rVV10", "program": "dft", "energy_above_hull_meV_per_atom": 0, "band_gap_eV": 1.42, "magnetic_order": "none"}, "notes_on_the_results": {"notes": ["Spin–orbit coupling doesn't change the gap in r²SCAN on this structure, and so is taken not to change HSE06's.", "The remaining notes are on the crystal's structure and ground state.", "Learned potentials relaxed some other structures of this formula and put them higher, and DFT didn't calculate them, so one may still be lower."]}, "run_times": {"this_property": ["HSE06 single point with band energies (18 atoms, 36 k-points, bands at 9 k-points): 61 s on 32 vCPUs (AMD EPYC).", "r²SCAN single point (18 atoms, 24 k-points): 19 s on 4 vCPUs (AMD EPYC).", "r²SCAN single point (18 atoms, 90 k-points): 18 s on 16 vCPUs (AMD EPYC).", "r²SCAN single point with band energies, 4 runs (18 atoms, 24 k-points): from 13 s (bands at 27 k-points) to 19 s (bands at 80 k-points) on 16 vCPUs (AMD EPYC), summing to 64 s.", "r²SCAN+SOC single point with band energies (18 atoms, 24 k-points, with a search for the band edges over many further k-points): 44 s on 16 vCPUs (AMD EPYC).", "Together these used 67 vCPU-minutes.", "Of these, the runs added for a study of the band edges with spin–orbit coupling (methods run: r²SCAN, r²SCAN+SOC) used 35 vCPU-minutes.", "A calculation may also rest on runs that weren't added for it."]}}